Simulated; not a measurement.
{"formula": "Li3Cr2TiSe6", "space_group": "C2/m", "property": "electric field gradients and quadrupole couplings", "method": {"name": "r²SCAN", "program": "dft", "known_error": "In our tests on 74 crystals, none a known magnet or with a U, 83 quadrupole couplings lay typically 10% from the measured ones, but small ones can be far off, and in four salts with nearly degenerate d orbitals Fe's Mössbauer splittings were mostly 1.6 to 3 times too large."}, "notes": ["The gradients are for atoms at rest. Vzz is the tensor's principal value of largest size. A coupling is the size of eQVzz/h, for the isotope's tabulated quadrupole moment Q (Stone, IAEA, INDC(NDS)-0833, 2021). A site's number counts its element's sites in the structure's order.", "The gradients are those of the magnetic state, whose order, uneven filling of the orbitals or slight distortion can give a site a gradient or an asymmetry that the structure's symmetry forbids. Where it makes a site's atoms differ, the largest is given. An NQR line leaves out the hyperfine field of that order, which would split it.", "The remaining notes are on the crystal's structure and ground state.", "r²SCAN can choose the wrong magnetic order, or give one to a crystal that really has none."], "caution": "The crystal's structure or ground state is in some doubt; see the notes after the results.", "structure": {"cell": {"a": 6.379, "b": 11.249, "c": 6.658, "beta": 108.73}, "sites": [["Li", "2a", 0, 0, 0], ["Li", "4g", 0, 0.3295, 0], ["Cr", "4h", 0, 0.1658, 0.5], ["Ti", "2d", 0, 0.5, 0.5], ["Se", "4i", 0.2384, 0, 0.7306], ["Se", "8j", 0.2434, 0.3285, 0.7269]], "relaxed_in": "r²SCAN", "starting_structure": "a calculated one from the Alexandria database"}, "values": {"sites": {"Li1": {"Vzz_1e21_V_per_m2": -0.034, "asymmetry": 0.47, "isotope": "7Li", "quadrupole_coupling_size_MHz": 0.033, "highest_NQR_line_MHz": 0.017}, "Li2": {"Vzz_1e21_V_per_m2": 0.016, "asymmetry": 0.35, "isotope": "7Li", "quadrupole_coupling_size_MHz": 0.015, "highest_NQR_line_MHz": 0.008}, "Cr": {"Vzz_1e21_V_per_m2": 0.76, "asymmetry": 0.72, "isotope": "53Cr", "quadrupole_coupling_size_MHz": 2.74, "highest_NQR_line_MHz": 1.48}, "Ti": {"Vzz_1e21_V_per_m2": 6.64, "asymmetry": 0.01, "Vzz_axis": "at 16° to its shortest bond (to Se)", "isotope": "49Ti", "quadrupole_coupling_size_MHz": 39.7, "highest_NQR_line_MHz": 8.5}, "Se1": {"Vzz_1e21_V_per_m2": -5.77, "asymmetry": 0.41}, "Se2": {"Vzz_1e21_V_per_m2": -7.47, "asymmetry": 0.3}}}, "ground_state": {"method": "r²SCAN", "program": "dft", "energy_above_hull_meV_per_atom": 30, "magnetic_order": "ferromagnetic", "kind_of_order_is_decided_in_this_method": false}, "notes_on_the_results": {"notes": ["The remaining notes are on the crystal's structure and ground state.", "The magnetic order is undecided, since the lowest states are too close to rank with confidence.", "The gap depends on the order: in r²SCAN and on the same k-points, another state, with opposed spins and no net moment, has a gap that is 0.06 eV wider.", "Without a U, the gap in r²SCAN of a compound with moments on an open d shell can be several times too narrow."]}, "run_times": {"this_property": ["r²SCAN single point with electric field gradients (12 atoms, 192 k-points, spin-polarised): 44 s on 16 vCPUs (Intel Xeon)."]}}